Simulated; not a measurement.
{"material": "amorphous SiO₂/largely crystalline HfO₂ with an oxide layer of 75% Ca and 25% Ti", "family": "dipole layers between amorphous silica and largely crystalline hafnia", "design": {"dopant": "Ti", "codopant": "Ca", "share": 75}, "added_cations_1e14_per_cm2": {"Ca": 5.44, "Ti": 1.81}, "method": "Learned potentials made this structure. NEP89 quenched the two films, and PET-MAD relaxed them, and then, with every mass set to 25 u, melted the middle of the stack at 5000 K, held it at 3200 K for 4.5 ps, cooled it to 1400 K in 9 ps and then to 100 K, and relaxed it. r²SCAN at 500 eV (PAW, Γ point, dipole correction) then relaxed it for up to 12 steps, towards 0.12 eV/Å. Atoms tagged 0 stayed where the potentials put them, and those tagged 2 moved as one body. The undoped stacks' and crystalline oxides' values were calculated beforehand in the DFT code, with the same PAW files. A threshold shift is the vacuum step of a blank, which is the same stack with a layer of HfO₂, less this stack's.", "check_against_measurements": "This method missed its check: for six elements, differences between mean shifts were 0.32 V off, where 0.25 was allowed and predicting no change gives 0.44. That supports a large change's direction, and not its size. The other quantities are unchecked. No measured shift was compared for Ca. Measured with Ti alone, in other stacks: about +0.25 V for 1 nm of its oxide (Maeng et al., Applied Physics Letters 96, 082905, 2010).", "limits": "There is no silicon channel, gate metal or fixed charge, and the layer was put at the interface by hand. The potentials have no explicit long-range electrostatics. PET-MAD's energies favour large dipoles more than r²SCAN's do, so it probably exaggerates differences between layers. The slab's free faces can set its gap. The melt's height is fixed by an assumed volume for each oxide, which the added thickness mostly repeats.", "note": "This is one small glass. Its step scatters from glass to glass by 0.6 to 1.2 V, depending on the layer, so only the mean of many is a prediction. A state's shares are as the DFT code divides it among the atoms, and another division would give other shares.", "zero_of_the_shifts": "The blank only adds HfO₂ to HfO₂, which should shift nothing, yet its vacuum step lies 0.26 ± 0.05 V from that of the stack with no layer, for an unknown cause. So the zero of these shifts is unsure by about that much, and those from the blank were mostly more negative than the measured ones.", "threshold_shift_of_all_cells_V": {"mean": -0.563, "standard_error": 0.072, "cells": 128, "mean_from_the_stack_with_no_layer": -0.298}, "r2SCAN": {"vacuum_step_hafnia_less_silica_eV": -0.832, "slab_gap_eV": 3.906, "highest_filled_state_shares": {"Si": 0.0, "O": 0.95, "Hf": 0.05, "Ca": 0.0, "Ti": 0.0}, "lowest_empty_state_shares": {"Si": 0.01, "O": 0.22, "Hf": 0.02, "Ca": 0.02, "Ti": 0.73}, "threshold_shift_V": -0.712, "largest_force_left_eV_per_angstrom": 0.102, "dopants": {"Ca": {"effective_coordination_number": 4.4, "oxygen_bond_angstrom": 2.325, "share_of_its_oxygens_on_Si": 0.21, "share_of_its_oxygens_on_Hf": 0.83}, "Ti": {"effective_coordination_number": 4.24, "oxygen_bond_angstrom": 1.85, "share_of_its_oxygens_on_Si": 0.25, "share_of_its_oxygens_on_Hf": 0.62}}, "Si_O_Si_bridges": 45, "oxygens_on_one_Si": 6, "O_O_bonds": 0}, "structure_from_the_learned_potentials": {"cell_angstrom": [10.5, 10.5, 29.0], "elements": "Si O Si Si Si O O O O Si O O Si O O O O O Si O O Si O O Si Si O Si O Si O O O O Si O O Si O Si O O O Si Si O Si Si Si O Si O O O Si O O O O O O O O Si O O O O O Si O O Hf O Hf O O O O O O Hf O O O Hf Hf O Hf O O Hf Hf Hf O O Hf O Hf O O Hf Hf Hf O Hf O O O Hf O O Hf Hf Hf O O O O O O Hf O O Hf O O O O O O O O O O Hf O O Hf Hf O O O O Ca O O Ca O O O Ti O Ca Ca O Ti O O Ca Ca O", "tags": "000010011100010000011100110110011101101110000110110000111001101111001000221212122212212122222111211121122122221122122121122111222221111112111111111111111111111111", "positions_angstrom": [[8.664, 9.329, 6.396], [10.185, 8.838, 6.335], [7.684, 6.596, 6.249], [7.259, 2.282, 8.675], [8.923, 8.526, 11.325], [2.057, 10.131, 6.317], [5.978, 1.662, 7.882], [2.453, 5.489, 11.113], [4.11, 6.861, 12.473], [2.798, 2.378, 9.221], [9.453, 3.037, 5.403], [3.985, 9.291, 7.793], [4.941, 5.082, 6.423], [10.2, 0.117, 9.427], [10.035, 4.465, 7.652], [1.264, 8.725, 8.381], [8.048, 9.364, 7.916], [1.68, 3.224, 8.449], [7.469, 8.053, 8.716], [6.457, 3.54, 14.156], [3.607, 7.376, 9.788], [1.979, 9.901, 12.357], [6.226, 5.941, 5.906], [8.746, 0.332, 5.786], [5.252, 4.356, 9.34], [3.836, 6.308, 11.005], [8.416, 2.32, 7.56], [9.21, 0.817, 10.519], [4.165, 3.175, 9.465], [5.539, 1.998, 6.336], [4.389, 0.881, 6.065], [0.092, 5.78, 12.548], [10.285, 8.208, 10.504], [7.86, 1.43, 9.906], [3.386, 0.126, 7.107], [2.202, 1.957, 10.637], [0.279, 4.778, 10.062], [2.026, 5.938, 6.27], [8.776, 10.135, 11.564], [5.006, 9.817, 12.015], [6.746, 3.71, 9.267], [6.88, 1.986, 5.413], [7.811, 8.13, 5.648], [4.512, 8.522, 9.094], [0.859, 4.606, 8.566], [10.07, 1.945, 11.303], [1.116, 2.084, 11.803], [1.22, 8.806, 6.76], [0.972, 4.991, 11.504], [5.088, 5.331, 10.613], [9.922, 4.499, 6.023], [8.8, 5.603, 5.627], [1.813, 5.718, 7.871], [5.887, 7.891, 8.575], [10.253, 8.249, 13.9], [1.282, 3.587, 12.387], [5.982, 8.791, 12.831], [4.932, 5.23, 8.026], [3.539, 5.602, 5.804], [1.827, 9.768, 10.743], [1.486, 0.893, 12.83], [0.9, 5.006, 5.506], [4.904, 9.541, 10.38], [0.667, 9.327, 9.726], [7.781, 7.988, 10.314], [8.978, 7.912, 12.855], [4.967, 3.49, 6.112], [1.839, 7.519, 6.017], [0.982, 8.85, 13.049], [8.409, 1.913, 5.989], [7.998, 6.759, 7.864], [3.024, 1.074, 8.35], [6.266, 5.245, 22.072], [7.378, 3.495, 21.781], [7.566, 8.492, 18.526], [10.099, 10.492, 21.584], [0.822, 3.324, 17.09], [7.708, 1.746, 23.595], [5.376, 0.845, 12.478], [4.899, 1.742, 23.547], [10.098, 3.488, 21.579], [3.602, 10.492, 23.17], [3.685, 8.277, 18.812], [2.13, 10.491, 21.778], [7.379, 10.497, 21.782], [0.047, 7.052, 19.331], [1.014, 1.742, 22.061], [3.846, 5.454, 18.778], [1.016, 8.742, 22.063], [2.458, 8.743, 23.593], [2.457, 1.745, 23.586], [8.854, 3.492, 23.168], [1.016, 5.241, 22.062], [0.847, 3.488, 19.083], [0.604, 1.681, 19.901], [8.137, 0.083, 19.038], [6.267, 8.746, 22.07], [6.171, 5.105, 19.98], [7.502, 5.135, 18.387], [9.894, 3.962, 14.719], [4.85, 10.495, 21.587], [4.916, 6.976, 19.495], [4.696, 3.617, 19.311], [8.853, 10.494, 23.17], [7.71, 5.243, 23.597], [5.169, 1.928, 14.198], [10.152, 1.743, 23.54], [4.9, 5.244, 23.546], [2.128, 6.992, 21.779], [6.264, 1.745, 22.071], [0.682, 0.108, 17.57], [7.834, 4.905, 16.375], [3.602, 6.991, 23.171], [3.6, 3.492, 23.17], [10.138, 10.467, 19.278], [10.097, 6.991, 21.58], [4.9, 8.742, 23.543], [4.17, 6.05, 15.21], [2.457, 5.242, 23.592], [6.144, 0.883, 15.475], [6.933, 9.539, 17.025], [8.856, 6.992, 23.171], [7.71, 8.748, 23.597], [4.44, 0.462, 17.476], [6.678, 0.962, 17.669], [5.8, 1.832, 19.45], [4.849, 6.992, 21.587], [10.152, 5.24, 23.536], [4.849, 3.492, 21.588], [2.129, 3.494, 21.775], [10.152, 8.737, 23.539], [2.468, 9.004, 16.18], [0.767, 8.839, 19.982], [6.203, 8.664, 19.971], [5.074, 8.626, 15.276], [0.493, 8.827, 16.587], [8.586, 6.672, 19.159], [7.378, 6.996, 21.787], [9.316, 3.444, 16.506], [5.697, 4.687, 15.6], [6.562, 6.306, 14.301], [9.58, 8.672, 18.113], [2.878, 2.866, 18.891], [5.832, 3.905, 17.608], [3.808, 10.371, 19.556], [0.973, 7.058, 17.57], [0.294, 7.138, 14.933], [7.255, 9.533, 14.728], [9.676, 9.332, 14.999], [9.279, 4.067, 18.524], [4.174, 3.318, 15.384], [5.095, 7.268, 13.985], [0.973, 5.316, 19.908], [8.44, 5.177, 13.612], [3.142, 6.937, 17.06], [3.495, 0.803, 14.895], [4.038, 9.97, 15.949], [3.503, 9.572, 12.668], [6.324, 6.866, 17.952], [1.227, 5.117, 14.427], [2.718, 2.091, 16.684], [8.211, 1.892, 16.869]]}, "structure_after_r2SCAN": {"cell_angstrom": [10.5, 10.5, 29.0], "elements": "Si O Si Si Si O O O O Si O O Si O O O O O Si O O Si O O Si Si O Si O Si O O O O Si O O Si O Si O O O Si Si O Si Si Si O Si O O O Si O O O O O O O O Si O O O O O Si O O Hf O Hf O O O O O O Hf O O O Hf Hf O Hf O O Hf Hf Hf O O Hf O Hf O O Hf Hf Hf O Hf O O O Hf O O Hf Hf Hf O O O O O O Hf O O Hf O O O O O O O O O O Hf O O Hf Hf O O O O Ca O O Ca O O O Ti O Ca Ca O Ti O O Ca Ca O", "tags": "000010011100010000011100110110011101101110000110110000111001101111001000221212122212212122222111211121122122221122122121122111222221111112111111111111111111111111", "positions_angstrom": [[8.664, 9.329, 6.396], [10.185, 8.838, 6.335], [7.684, 6.596, 6.249], [7.259, 2.282, 8.675], [8.924, 8.544, 11.303], [2.057, 10.131, 6.317], [5.978, 1.662, 7.882], [2.513, 5.448, 11.114], [4.148, 6.975, 12.387], [2.804, 2.38, 9.221], [9.453, 3.037, 5.403], [3.985, 9.291, 7.793], [4.941, 5.082, 6.423], [10.198, 0.131, 9.397], [10.035, 4.465, 7.652], [1.264, 8.725, 8.381], [8.048, 9.364, 7.916], [1.68, 3.224, 8.449], [7.469, 8.053, 8.716], [6.52, 3.697, 13.954], [3.601, 7.364, 9.749], [1.994, 9.919, 12.308], [6.226, 5.941, 5.906], [8.746, 0.332, 5.786], [5.261, 4.355, 9.334], [3.858, 6.32, 10.976], [8.416, 2.32, 7.56], [9.218, 0.832, 10.494], [4.178, 3.171, 9.442], [5.539, 1.998, 6.336], [4.389, 0.881, 6.065], [0.157, 5.851, 12.517], [10.279, 8.226, 10.475], [7.85, 1.424, 9.901], [3.386, 0.126, 7.107], [2.236, 1.98, 10.656], [0.305, 4.806, 10.062], [2.026, 5.938, 6.27], [8.801, 10.156, 11.55], [5.024, 9.921, 11.926], [6.759, 3.717, 9.258], [6.88, 1.986, 5.413], [7.811, 8.13, 5.648], [4.512, 8.522, 9.094], [0.859, 4.606, 8.566], [10.069, 1.986, 11.245], [1.105, 2.102, 11.784], [1.22, 8.806, 6.76], [1.014, 5.011, 11.502], [5.107, 5.329, 10.606], [9.922, 4.499, 6.023], [8.8, 5.603, 5.627], [1.813, 5.718, 7.871], [5.887, 7.891, 8.575], [10.298, 8.252, 13.823], [1.273, 3.597, 12.378], [6.042, 8.923, 12.712], [4.932, 5.23, 8.026], [3.539, 5.602, 5.804], [1.84, 9.796, 10.697], [1.409, 0.878, 12.792], [0.9, 5.006, 5.506], [4.888, 9.582, 10.318], [0.666, 9.345, 9.712], [7.778, 8.001, 10.307], [9.0, 7.92, 12.815], [4.967, 3.49, 6.112], [1.839, 7.519, 6.017], [1.053, 8.798, 12.969], [8.409, 1.913, 5.989], [7.998, 6.759, 7.864], [3.024, 1.074, 8.35], [6.352, 5.42, 21.855], [7.464, 3.67, 21.565], [7.661, 8.65, 18.305], [10.185, 10.668, 21.367], [0.91, 3.59, 16.85], [7.794, 1.921, 23.379], [5.392, 0.966, 12.302], [4.985, 1.918, 23.331], [10.184, 3.663, 21.363], [3.688, 10.668, 22.954], [3.803, 8.484, 18.618], [2.215, 10.667, 21.562], [7.465, 10.673, 21.566], [0.147, 7.236, 19.142], [1.1, 1.918, 21.844], [3.94, 5.643, 18.574], [1.102, 8.918, 21.847], [2.543, 8.919, 23.377], [2.543, 1.92, 23.37], [8.94, 3.668, 22.952], [1.102, 5.416, 21.845], [0.909, 3.674, 18.867], [0.694, 1.864, 19.687], [8.208, 0.244, 18.838], [6.353, 8.922, 21.853], [6.262, 5.276, 19.766], [7.59, 5.292, 18.18], [9.868, 3.964, 14.501], [4.936, 10.671, 21.371], [5.016, 7.166, 19.285], [4.765, 3.797, 19.117], [8.939, 10.67, 22.954], [7.796, 5.419, 23.381], [5.23, 2.094, 13.997], [10.237, 1.919, 23.324], [4.986, 5.419, 23.33], [2.214, 7.168, 21.563], [6.349, 1.921, 21.854], [0.79, 0.312, 17.394], [7.91, 5.006, 16.183], [3.688, 7.167, 22.955], [3.686, 3.668, 22.954], [10.218, 10.65, 19.096], [10.182, 7.167, 21.363], [4.986, 8.918, 23.327], [4.265, 6.194, 15.079], [2.543, 5.418, 23.376], [6.209, 1.054, 15.268], [6.986, 9.703, 16.831], [8.942, 7.168, 22.955], [7.796, 8.924, 23.381], [4.5, 0.644, 17.274], [6.736, 1.11, 17.495], [5.85, 1.994, 19.268], [4.935, 7.168, 21.37], [10.238, 5.416, 23.32], [4.935, 3.668, 21.372], [2.215, 3.67, 21.559], [10.238, 8.913, 23.323], [2.544, 9.197, 15.948], [0.869, 9.032, 19.773], [6.332, 8.811, 19.761], [5.159, 8.772, 15.143], [0.589, 9.02, 16.429], [8.707, 6.822, 18.889], [7.464, 7.172, 21.57], [9.362, 3.537, 16.32], [5.759, 4.821, 15.428], [6.642, 6.437, 14.156], [9.677, 8.869, 17.93], [2.946, 3.054, 18.672], [5.908, 4.035, 17.419], [3.835, 10.595, 19.357], [1.12, 7.277, 17.42], [0.316, 7.181, 14.896], [7.336, 9.695, 14.569], [9.759, 9.43, 14.845], [9.334, 4.17, 18.341], [4.232, 3.482, 15.184], [5.174, 7.4, 13.874], [1.047, 5.487, 19.696], [8.424, 5.199, 13.428], [3.254, 7.151, 16.868], [3.564, 0.989, 14.698], [4.114, 10.154, 15.749], [3.536, 9.672, 12.613], [6.421, 7.02, 17.728], [1.206, 5.13, 14.453], [2.771, 2.251, 16.491], [8.291, 1.974, 16.659]]}, "run_times": ["melt and quench of 2 cells with the learned potential PET-MAD, 64 runs (162 atoms): 3,599 to 6,695 s each on 4 vCPUs (AMD EPYC, Intel Xeon).", "r²SCAN relaxation, 128 runs (162 atoms): 122 to 796 s each on 16 vCPUs (AMD EPYC, Intel Xeon).", "HSE06 single point, 4 runs (162 atoms): 448 to 781 s each on 16 vCPUs (AMD EPYC, Intel Xeon)."]}